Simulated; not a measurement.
{"formula": "Ca5Pd6Si6", "space_group": "Im-3m", "property": "electric field gradients and quadrupole couplings", "method": {"name": "r²SCAN", "program": "our DFT code", "known_error": "In our tests on 74 crystals, 83 quadrupole couplings of various elements lay typically 10% from the measured ones, and within 25% four times in five, though small ones can be far off."}, "notes": ["The gradients are for atoms at rest. Vzz is the tensor's principal value of largest size. A coupling is the size of eQVzz/h, for the isotope's tabulated quadrupole moment Q (Stone, IAEA, INDC(NDS)-0833, 2021). A site's number counts its element's sites in the structure's order.", "The gradient at Pd is what is left of large parts that cancel. In our repeats of gradients over 0.3 × 10²¹ V/m² that passed our other checks, our DFT code's and VASP's sizes differed by over a quarter at 3 of 36 sites of Pd and 12 of 55 of Pt."], "caution": "Some of these results are doubtful; see the notes after them.", "values": {"sites": {"Ca1": {"Vzz_1e21_V_per_m2": 0.0}, "Ca2": {"Vzz_1e21_V_per_m2": 3.61, "asymmetry": 0.0, "Vzz_axis": "along ⟨111⟩", "isotope": "43Ca", "quadrupole_coupling_size_MHz": 3.56, "highest_NQR_line_MHz": 0.763}, "Pd": {"Vzz_1e21_V_per_m2": -7.65, "asymmetry": 0.0, "isotope": "105Pd", "quadrupole_coupling_size_MHz": 122, "highest_NQR_line_MHz": 36.6}, "Si": {"Vzz_1e21_V_per_m2": -1.34, "asymmetry": 0.0}}}, "structure": {"cell": {"a": 8.682}, "sites": [["Ca", "2a", 0, 0, 0], ["Ca", "8c", 0.25, 0.25, 0.25], ["Pd", "12d", 0.25, 0, 0.5], ["Si", "12e", 0.3573, 0, 0]], "relaxed_in": "r²SCAN", "starting_structure": "a guess, made by putting other elements into another crystal's structure, and relaxing or resizing it with learned potentials"}, "ground_state": {"method": "r²SCAN", "program": "our DFT code", "energy_above_hull_meV_per_atom": 0, "magnetic_order": "none"}, "notes_on_the_results": {"notes": ["At Pd and Si, a coarser mesh of k-points may change the gradient by up to a quarter, or by 0.04 × 10²¹ V/m² where it is small."]}, "run_times": {"this_property": ["Our DFT code, r²SCAN single point with electric field gradients (17 atoms, 9×9×9 k-mesh): 5 s on 16 vCPUs (AMD EPYC).", "Our DFT code, r²SCAN single point with electric field gradients (17 atoms, 7×7×7 k-mesh): 14 s on 4 vCPUs (AMD EPYC).", "Together these used 2.3 vCPU-minutes."]}}